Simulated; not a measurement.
{"formula": "Ba3Au2", "space_group": "R-3m", "property": "one free layer's structure and bands, and the energy to peel it off the crystal", "method": {"name": "r²SCAN+rVV10", "program": "dft", "known_error": "In our tests its exfoliation energies lay within the wide scatter of measurements for three crystals and 35% under the one measurement for a fourth, and of gapless layers only graphene has been compared, whose work function it put 0.3 eV too low."}, "notes": ["The layer's values leave out spin–orbit coupling.", "The layer was relaxed with about 14 Å of vacuum between its images, keeping its symmetry, and wasn't tested for distortions or unstable vibrations. Its cell is converged to about 0.3% by its stress, with any steps made between relaxations in fixed cells.", "The space group and the ground state are the bulk crystal's, as are the sizes of the errors in the later notes, though their warnings about the method hold for the layer too."], "caution": "Some of these results are doubtful; see the notes after them.", "structure": {"free_layer": {"layer_group_in_its_standard_setting": "p-3m1", "cell": {"a": 4.703, "b": 4.703, "gamma": 120.0}, "columns": ["element", "x", "y", "height_Å"], "atoms": [["Ba", 0.3333, 0.6667, -3.665], ["Ba", 0.0, 0.0, 0.0], ["Ba", 0.6667, 0.3333, 3.665], ["Au", 0.6667, 0.3333, -1.941], ["Au", 0.3333, 0.6667, 1.941]], "relaxed_in": "r²SCAN+rVV10"}, "bulk_crystal": {"cell": {"a": 4.672, "c": 34.19}, "sites": [["Ba", "3a", 0, 0, 0], ["Ba", "6c", 0, 0, 0.2246], ["Au", "6c", 0, 0, 0.3901]], "relaxed_in": "r²SCAN+rVV10", "starting_structure": "a calculated one from the Alexandria database"}}, "values": {"exfoliation_energy_meV_per_Å2": 36.0, "exfoliation_energy_meV_per_atom": 136, "layer_band_gap_eV": 0.0, "layer_states_at_fermi_level_per_eV_per_atom": 0.85, "layer_work_function_eV": 2.65, "layer_magnetic_order": "none", "layer_thickness_between_outermost_nuclei_Å": 7.33, "layer_strain_when_freed_percent": 0.7, "layer_spacing_in_the_crystal_Å": 11.4, "shortest_contact_between_layers_Å": 4.79}, "ground_state": {"method": "r²SCAN+rVV10", "program": "dft", "energy_above_hull_meV_per_atom": 42, "magnetic_order": "none"}, "notes_on_the_results": {"notes": ["Those differ slightly, which adds to the error of any difference between the runs, and can by itself fail a check.", "The shortest contact between the crystal's layers is Ba–Ba, which may be partly a chemical bond, unlike those in the van der Waals crystals of our tests.", "The remaining notes are on the crystal's structure and ground state.", "The crystal lies 42 meV per atom above another structure of this formula, one from the Materials Project in space group R-3."]}, "run_times": {"this_property": ["r²SCAN+rVV10 single point, 4 runs (5 atoms, 864 k-points): 13 to 49 s each on 4 vCPUs, summing to 1.9 min.", "r²SCAN+rVV10 single point (5 atoms, 864 k-points): 33 s on 16 vCPUs (Intel Xeon).", "r²SCAN+rVV10 single point, 4 runs (5 atoms, 144 k-points, cell with vacuum): from 11 s to 90 s (spin-polarised) on 4 vCPUs, summing to 3.5 min.", "r²SCAN+rVV10 relaxation in a fixed cell, 4 runs (5 atoms, 144 k-points, cell with vacuum): from 15 s to 49 s (both of those: 3 steps) on 16 vCPUs, summing to 1.9 min.", "r²SCAN+rVV10 single point with band energies (5 atoms, 144 k-points, bands at 79 k-points, cell with vacuum): 7 s on 16 vCPUs (AMD EPYC).", "Together these used 63 vCPU-minutes."]}}